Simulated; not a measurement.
{"formula": "ScHfFeRh", "space_group": "P4mm", "property": "Bader charges", "method": {"name": "r²SCAN, with Bader's analysis of the density", "program": "our DFT code", "known_error": "In our tests on over 100 crystals, our DFT code's and VASP's mean charges of an element differed by 0.01 e in the median, and by about 0.3 e at most, in perchlorates, where our DFT code's match a calculation with all the electrons."}, "notes": ["A Bader charge is not an oxidation state: in a salt it's usually smaller, and in an alloy it also counts how the atoms share the space.", "Our own script averages the atoms' charges, and gives any maximum of the density on a bond between two like atoms of a non-metal or metalloid to those atoms.", "Electrons between the atoms, as in an electride, count as an atom's unless the density has a maximum there.", "The values leave out spin–orbit coupling.", "The remaining notes are on the crystal's structure and ground state.", "r²SCAN puts the magnetic metals Cr, Fe and Co too low in energy beside many of their compounds, so one that has been made can seem unstable, most of all where that element is among its competing phases.", "r²SCAN can give a metal moments that are too large, or that the real one lacks, and can choose the wrong order."], "values": {"mean_charges_e": {"Sc": 1.5, "Hf": 1.42, "Fe": -1.34, "Rh": -1.59}, "mean_basin_volumes_Å3": {"Sc": 10.4, "Hf": 13.4, "Fe": 18.4, "Rh": 22.1}}, "structure": {"cell": {"a": 3.165, "c": 6.427}, "sites": [["Sc", "1a", 0, 0, 0], ["Hf", "1a", 0, 0, 0.4787], ["Fe", "1b", 0.5, 0.5, 0.2509], ["Rh", "1b", 0.5, 0.5, 0.7379]], "relaxed_in": "r²SCAN", "starting_structure": "a calculated one from the Alexandria database"}, "ground_state": {"method": "r²SCAN", "program": "our DFT code", "energy_above_hull_meV_per_atom": 86, "magnetic_order": "antiferromagnetic"}, "run_times": {"this_property": ["Our DFT code, r²SCAN single point with Bader charges (8 atoms, 640 k-points, spin-polarised): 68 s on 16 vCPUs (AMD EPYC)."]}}